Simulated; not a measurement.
{"formula": "Nb2O5", "space_group": "C2/m", "property": "surface energy and band edges", "of": {"face": "(1 0 0)", "termination": "O, with NbO at 0.48 Å beneath it as cut"}, "method": {"name": "r²SCAN on a slab, with HSE06 for the band edges that are marked so", "program": "dft", "known_error": "In our tests on ten faces, ionisation energies were on average 0.4 eV off in HSE06 and 0.8 in r²SCAN, and up to 1.1 and 1.7 too low (MgO), and seven faces' affinities 0.3 and 0.4 eV off on average, and up to 0.9 and 1.2; the surface energy is untested."}, "notes": ["The band edges are the crystal's own, and leave out the face's states in the gap.", "The cut breaks 13.1 Nb–O (2.20 Å) bonds per nm², for the two new faces together.", "The slab is bare and stoichiometric. A learned potential (PET-OMat) chose its cut and starting positions, from which r²SCAN relaxed it, with its middle held. A reconstruction may have been missed.", "The remaining notes are on the crystal's structure and ground state.", "The gap in r²SCAN is typically 20 to 30% too narrow, by our tests."], "caution": "The crystal's structure or ground state is in some doubt; see the notes after the results.", "structure": {"cell": {"a": 12.895, "b": 3.824, "c": 3.983, "beta": 90.7}, "sites": [["Nb", "4i", 0.1464, 0, 0.0665], ["O", "2a", 0, 0, 0], ["O", "4i", 0.1488, 0, 0.5121], ["O", "4i", 0.3152, 0, 0.996]], "relaxed_in": "r²SCAN", "starting_structure": "a calculated one from the Materials Project", "slab": {"atoms": 21, "thickness_A": 19.3, "surface_cell": {"a": 3.82, "b": 3.98, "gamma": 90.0}}}, "values": {"surface_energy_J_per_m2": 0.82, "ionisation_energy_eV": 7.21, "electron_affinity_eV": 4.48, "ionisation_energy_hse06_eV": 7.97, "electron_affinity_hse06_eV": 4.25, "gap_at_face_eV": 1.6, "filled_surface_states_above_valence_top_eV": 1.13, "tensile_surface_stress_averaged_over_directions_N_per_m": 4.1, "outer_atoms_move_out_from_slab_middle_A": {"O": -0.1}}, "measured": ["Measured on Nb2O5 (phase not stated): electron affinity 4.25 eV.", "Measured on Nb2O5 (phase not stated): electron affinity 4.33 eV.", "Measured on Nb2O5 (phase not stated): ionisation energy 7.79 eV."], "ground_state": {"method": "r²SCAN", "program": "dft", "energy_above_hull_meV_per_atom": 8, "magnetic_order": "none"}, "notes_on_the_results": {"notes": ["The remaining notes are on the crystal's structure and ground state.", "The crystal lies 8 meV per atom above another structure of this formula, a measured one (COD 1528678) in space group C2/c."]}, "run_times": {"this_property": ["The learned potential PET-OMat, first guess at the structure, which DFT may not use (7 atoms): 12 s on 4 vCPUs (Intel Xeon).", "The learned potential PET-OMat, screening and relaxations of candidate slabs, 3 runs (at most 128 atoms): from 42 s (1 face) to 5.1 min (14 faces) on 16 vCPUs (AMD EPYC), summing to 7.1 min.", "r²SCAN relaxation in a fixed cell, 6 runs (cell with vacuum): from 6 s (14 atoms, 25 k-points, 3 steps) to 2.0 min (35 atoms, 9 k-points, 14 steps) on 16 vCPUs, summing to 5.7 min.", "r²SCAN single point, 4 runs (cell with vacuum): from 10 s (28 atoms, 18 k-points) to 43 s (56 atoms, 12 k-points) on 16 vCPUs, summing to 1.8 min.", "r²SCAN single point, 8 runs: from 7 s (7 atoms, 126 k-points) to 45 s (35 atoms, 6 k-points, cell with vacuum) on 4 vCPUs (Intel Xeon), summing to 2.7 min.", "r²SCAN single point with band energies, 3 runs (cell with vacuum): from 13 s (21 atoms, 36 k-points, bands at 39 k-points) to 1.8 min (56 atoms, 12 k-points, bands at 29 k-points) on 16 vCPUs, summing to 2.7 min.", "r²SCAN single point with band energies, 2 runs (7 atoms, bands at 1 k-point): 5 s (100 k-points) and 5 s (72 k-points) on 4 vCPUs (Intel Xeon).", "HSE06 single point with band energies (7 atoms, 100 k-points, bands at 2 k-points): 15 s on 16 vCPUs (AMD EPYC).", "HSE06 single point, 3 runs (cell with vacuum): from 36 s (14 atoms, 16 k-points) to 12 min (35 atoms, 6 k-points) on 16 vCPUs, summing to 15 min.", "Together these used 8.9 vCPU-hours.", "These runs were for 3 cuts of its faces together."]}}